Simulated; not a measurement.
{"formula": "Sc6PTe3S2", "space_group": "C2/m", "property": "relaxed structure and formation energy", "method": {"name": "r²SCAN", "program": "dft", "known_error": "On compounds other than oxides and halides in our tests, it missed measured formation enthalpies by 0.06 eV per atom and volumes by 1.6% on average. Its competing phases and elements may have used any of our builds. Put on one zero, their energies agreed within 0.13 meV per atom in nine of ten, but about one magnetic run in fifty ended in another state."}, "notes": ["A learned potential took the relaxation's first steps, and DFT finished it. No distortion of lower symmetry was looked for, except any that an order of spins or orbitals brings, so the crystal may be unstable against one.", "The values with spin–orbit coupling rest on a further run, with no atom moved. All the others leave it out.", "The hull is built from a list of measured and predicted phases of these elements, in the same method. Most of those were relaxed by a learned potential and then loosely by DFT, which in a few left the potential's cell as it was.", "In our tests the cohesive energies of 22 transition metals missed by 0.4 eV per atom on average, and a compound carries its elements' errors in proportion.", "The states at the Fermi level are averaged over about 0.1 eV.", "A label such as Sc1 counts that element's sites, in the structure's order.", "The formation energy is relative to hcp Sc (ferromagnetic in r²SCAN, unlike the real metal; the moments lower that metal by about 40 meV per Sc atom), black P (measured enthalpies usually start from red P or else from white P, which lies higher), trigonal Te and orthorhombic S₈.", "Our list of phases has no other structure of this formula, so none was compared."], "structure": {"cell": {"a": 6.727, "b": 11.638, "c": 6.969, "beta": 108.75}, "sites": [["Sc", "4i", 0.26, 0, 0.7981], ["Sc", "8j", 0.2307, 0.1639, 0.2011], ["P", "2a", 0, 0, 0], ["Te", "2d", 0, 0.5, 0.5], ["Te", "4h", 0, 0.168, 0.5], ["S", "4g", 0, 0.3336, 0]], "relaxed_in": "r²SCAN", "before_relaxation": {"source": "a calculated one from the Alexandria database", "space_group": "C2/m", "cell": {"a": 6.724, "b": 11.644, "c": 6.987, "beta": 108.72}, "sites": [["Sc", "4i", 0.2617, 0, 0.7993], ["Sc", "8j", 0.2311, 0.1646, 0.2002], ["P", "2a", 0, 0, 0], ["Te", "2d", 0, 0.5, 0.5], ["Te", "4h", 0, 0.1676, 0.5], ["S", "4g", 0, 0.3336, 0]]}}, "values": {"formation_energy_eV_per_atom": -1.673, "energy_above_hull_meV_per_atom": 38, "cohesive_energy_eV_per_atom": 5.03, "band_gap_eV": 0.0, "states_at_fermi_level_per_eV_per_atom": 0.41, "unenhanced_sommerfeld_coefficient_mJ_per_K2_per_mol_of_atoms": 0.96, "density_g_per_cm3": 4.81, "volume_Å3_per_atom": 21.52, "magnetic_order": "none", "formation_energy_with_spin_orbit_eV_per_atom": -1.669, "band_gap_with_spin_orbit_eV": 0.0, "states_at_fermi_level_with_spin_orbit_per_eV_per_atom": 0.41, "dimensions_of_bonding": 3, "is_polar": false, "nearest_neighbours_Å": {"Sc–P": 2.57, "Sc–S": 2.62, "Sc–Te": 2.97}, "neighbours": {"Sc1": "1 P at 2.57 Å, 2 S at 2.62 Å, 3 Te (2 at 2.98 and 1 at 3.01 Å) and 3 Sc (2 at 3.45 and 1 at 3.54 Å) [ScPS₂Te₃ octahedron, angles 81 to 97°]", "Sc2": "1 P at 2.57 Å, 2 S at 2.62 Å, 3 Te (2 at 2.97 and 1 at 3.00 Å) and 3 Sc (2 at 3.45 and 1 at 3.52 Å) [ScPS₂Te₃ octahedron, angles 81 to 97°]", "P": "6 Sc at 2.57 Å", "Te1": "6 Sc (4 at 2.97 and 2 at 3.01 Å)", "Te2": "6 Sc (2 at 2.97, 2 at 2.98 and 2 at 3.00 Å)", "S": "6 Sc at 2.62 Å"}, "lowest_mixture_of_other_formulas": [{"formula": "Sc2TeS", "space_group": "P6_3/mmc", "share_of_atoms": 0.667, "formation_energy_eV_per_atom": -1.759, "structure_is_by_analogy": true}, {"formula": "Sc2PTe", "space_group": "P6_3/mmc", "share_of_atoms": 0.333, "formation_energy_eV_per_atom": -1.615, "structure_is_by_analogy": true}], "energy_above_that_mixture_meV_per_atom": 38}, "notes_on_the_results": {"notes": ["Through its 1 P, 3 Te and 2 S, each Sc shares edges with 12 Sc, and corners with 6 Sc (Sc–P/S/Te–Sc 178 to 180°).", "No lower state came from starting with parallel spins."]}, "run_times": {"relaxation_and_ground_state": ["The learned potential PET-MAD, first guess at the structure, which DFT may not use (12 atoms): 15 s on 4 vCPUs (Intel Xeon).", "r²SCAN single point, 2 runs (12 atoms): 15 s (135 k-points, light settings) and 19 s (32 k-points, spin-polarised) on 4 vCPUs (AMD EPYC).", "r²SCAN single point, 3 runs (12 atoms): from 11 s (135 k-points, spin-polarised, light settings) to 16 s (360 k-points) on 16 vCPUs (AMD EPYC), summing to 38 s.", "r²SCAN relaxation, 2 runs (12 atoms): 14 s (160 k-points, 5 steps) and 23 s (360 k-points, 4 steps) on 16 vCPUs (AMD EPYC).", "r²SCAN single point with band energies (12 atoms, 192 k-points, bands at 222 k-points): 22 s on 16 vCPUs (AMD EPYC).", "r²SCAN single point with density of states (12 atoms, 84 k-points, 672-point k-mesh for the density of states): 18 s on 16 vCPUs (AMD EPYC).", "r²SCAN+SOC single point with density of states (12 atoms, 84 k-points, 672-point k-mesh for the density of states): 67 s on 16 vCPUs (AMD EPYC).", "Together these used 52 vCPU-minutes."]}}